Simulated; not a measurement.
{"formula": "Ni3PtGe4", "space_group": "Pm", "property": "orbital make-up of the electronic states", "method": {"name": "r²SCAN, with Löwdin's projections of the states", "program": "our DFT code", "known_error": "In our tests on 61 crystals, our DFT code and VASP agreed within 0.05 eV on a centre and 1 point on a share nine times in ten, but another choice of orbitals often changes a share by 10 to 60% of itself, and typically moves a centre by 0.1 eV, or by 0.3 for an early metal's d and 0.7 for a metal's p."}, "notes": ["Our DFT code projects the states on free atoms' orbitals, made orthogonal by Löwdin's method, and our own script averages over energy, so counts and shares are approximate.", "A shell's centre is the mean energy of the middle 80% of its filled states, over all its element's atoms, and its marks are the means around their 10% and 90% points. Its count includes its share of the bonds, so a formally empty shell has one too.", "Energies are from the Fermi level, and states are counted down to −12 eV, or −17 for Ge 4s and Ge 4p. A shell may have gaps between its marks, so its centre is a mean and needn't be a level. Weight in a distant band can pull a mark far out, and the centre too.", "Densities of states are of both spins, and are converged to about 5%, except beside narrow peaks and in dips. Those at the Fermi level are averaged over about 0.1 eV, so beside a steep edge they take in its tail.", "The rest of the states lies in shells that aren't named, such as most elements' outer s, or in no orbital, as between the atoms. Most metals' empty p shells aren't projected on, so their neighbours' counts and shares take in part of that weight.", "These states are calculated without spin–orbit coupling, which would split Pt 5d."], "values": {"filled_shells": {"Ni 3d": {"electrons_per_atom": 8.9, "centre_eV": -2.5, "lower_mark_eV": -4.1, "upper_mark_eV": -1.4}, "Pt 5d": {"electrons_per_atom": 8.9, "centre_eV": -4.5, "lower_mark_eV": -6.9, "upper_mark_eV": -2.2}, "Ge 4s": {"electrons_per_atom": 1.5, "centre_eV": -9.25, "lower_mark_eV": -11.9, "upper_mark_eV": -3.5}, "Ge 4p": {"electrons_per_atom": 2.8, "centre_eV": -4.29, "lower_mark_eV": -8.5, "upper_mark_eV": -1.3}}, "states_at_the_fermi_level_per_eV_per_atom": 0.32, "mean_states_per_eV_per_atom_in_ranges_from_the_fermi_level": {"−1.5 to 0 eV": 0.44, "−0.3 to 0 eV": 0.28, "0 to 0.3 eV": 0.36, "0 to 1.5 eV": 0.36}, "shares_at_the_fermi_level_percent": {"Ni 3d": 45, "Ge 4p": 33, "Ge 4s": 11, "Pt 5d": 7, "the rest": 5}, "states_at_the_fermi_level_per_eV_per_atom_of_its_element": {"Ni 3d": 0.38, "Pt 5d": 0.19, "Ge 4s": 0.067, "Ge 4p": 0.21}}, "structure": {"cell": {"a": 5.404, "b": 3.523, "c": 5.933, "beta": 90.13}, "sites": [["Ni", "1a", 0, 0, 0], ["Ni", "1a", 0.4924, 0, 0.8929], ["Ni", "1b", 0.5025, 0.5, 0.5085], ["Pt", "1b", 0.0031, 0.5, 0.3886], ["Ge", "1a", 0.3263, 0, 0.2755], ["Ge", "1a", 0.8002, 0, 0.6248], ["Ge", "1b", 0.1975, 0.5, 0.7922], ["Ge", "1b", 0.6874, 0.5, 0.0962]], "relaxed_in": "r²SCAN", "starting_structure": "a calculated one from the Open Quantum Materials Database"}, "ground_state": {"method": "r²SCAN", "program": "our DFT code", "energy_above_hull_meV_per_atom": 7, "magnetic_order": "none"}, "notes_on_the_results": {"notes": ["Within 1.5 eV of the Fermi level the density of states, per eV and atom and averaged over about 0.1 eV, is highest (1.02) at the lower end of that range. Within 1.5 eV of the Fermi level it is lowest (0.28) at −0.20 eV."]}, "run_times": {"this_property": ["Our DFT code, r²SCAN single point with density of states (8 atoms, 420 k-points, 2,508-point k-mesh for the density of states): 62 s on 16 vCPUs (AMD EPYC)."]}}